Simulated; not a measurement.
{"formula": "CsUO3F", "space_group": "P2_1/m", "property": "phonon spectrum", "method": {"name": "harmonic phonons by finite displacements in r²SCAN", "program": "The DFT code for the forces and phonopy 4.13 for the interpolation, with our own scripts for the force constants and sums", "known_error": "In our tests of r²SCAN on insulators without moments, the highest optical frequency at Γ, without any longitudinal shift, was typically 1.3% from the measured one (91 crystals) and the entropy at 298 K 1.2% (62), with nine in ten within about 6 and 4%, but one soft polar mode was 30% too low."}, "notes": ["The force constants are from frozen waves at 8 distinct wavevectors, on a superlattice that is at least 7 Å across.", "The LO–TO splitting is from Born charges and ε∞ found by perturbation theory with r²SCAN.", "The optical frequencies at Γ are without the shift of the longitudinal modes.", "The sums over the modes are given whether or not the crystal survives to each temperature, and leave out anharmonicity and thermal expansion.", "An instability between the calculated wavevectors could be missed, as could a weak one to a uniform strain.", "The Debye temperature is that of a Debye spectrum with the same mean frequency, and can lie far from the usual one, which rests on the sound waves.", "The dispersion's lines are in the reciprocal axes of the conventional cell, and run from Γ up to the wave that doubles the primitive cell. A point with * is interpolated, which is least sure for the lowest branches, and can make a real mode imaginary. At ζ = 0 the longitudinal modes have their shift for that direction. On a superlattice under 10 Å across, a low mode with * can be off by half or more, as one was in our test of HfVGe.", "Wavevectors q are in the reciprocal axes of the conventional cell.", "The vibrations are calculated without spin–orbit coupling, which can shift them with such heavy atoms.", "The remaining notes are on the crystal's structure and ground state.", "Where empty 5f levels set the gap, that in r²SCAN can be far narrower than a hybrid functional's, and we haven't tested it against measurement.", "With spin–orbit coupling a gap in r²SCAN is usually too narrow, so it needn't be nearer the real one than the gap without."], "caution": "Some of these results are doubtful; see the notes after them.", "structure": {"cell": {"a": 7.639, "b": 3.921, "c": 8.208, "beta": 111.18}, "sites": [["Cs", "2e", 0.194, 0.25, 0.2834], ["U", "2e", 0.338, 0.25, 0.8064], ["O", "2e", 0.1456, 0.25, 0.8909], ["O", "2e", 0.4911, 0.25, 0.6788], ["O", "2e", 0.5309, 0.25, 0.0945], ["F", "2e", 0.829, 0.25, 0.3706]], "relaxed_in": "r²SCAN", "starting_structure": "a calculated one, made by putting other elements into a structure from the Materials Project or the Crystallography Open Database and relaxing it with the learned potential PET-OMat"}, "values": {"has_imaginary_modes": null, "highest_frequency_cm-1": 888, "optical_frequencies_at_gamma_cm-1": [43, 44, 58, 58, 64, 77, 80, 87, 112, 120, 144, 147, 160, 191, 206, 213, 229, 231, 236, 260, 263, 277, 304, 311, 335, 353, 489, 506, 574, 753, 788, 792, 810], "highest_longitudinal_frequency_at_gamma_cm-1": 888, "frequencies_at_zone_boundary_cm-1": {"q = (0, 0, 1/2)": [9, 13, 39, 41, 43, 46, 60, 70, 77, 81, 83, 118, 124, 144, 147, 158, 188, 207, 212, 215, 246, 255, 265, 275, 294, 306, 315, 341, 354, 489, 538, 574, 754, 787, 806, 825], "q = (1/2, 0, 0)": [22, 36, 46, 47, 48, 48, 65, 68, 70, 74, 84, 112, 122, 147, 149, 159, 188, 207, 210, 216, 236, 255, 264, 277, 288, 306, 318, 328, 353, 489, 516, 574, 754, 782, 833, 845], "q = (1/2, 0, 1/2)": [32, 39, 47, 47, 49, 52, 54, 70, 76, 79, 87, 113, 121, 144, 145, 160, 193, 207, 210, 220, 225, 236, 263, 266, 275, 303, 328, 333, 354, 489, 518, 574, 756, 783, 805, 884], "q = (1/2, 1/2, 0)": [42, 42, 61, 61, 66, 66, 91, 91, 99, 99, 118, 118, 153, 153, 170, 170, 180, 180, 206, 206, 248, 248, 262, 262, 272, 272, 353, 353, 400, 400, 596, 596, 766, 766, 792, 792], "q = (0, 1/2, 0)": [44, 44, 59, 59, 80, 80, 85, 85, 95, 95, 117, 117, 160, 160, 166, 166, 175, 175, 212, 212, 238, 238, 266, 266, 273, 273, 353, 353, 400, 400, 595, 595, 765, 765, 794, 794], "q = (1/2, 1/2, 1/2)": [47, 47, 62, 62, 65, 65, 89, 89, 97, 97, 118, 118, 157, 157, 166, 166, 176, 176, 214, 214, 238, 238, 266, 266, 273, 273, 351, 351, 399, 399, 594, 594, 766, 766, 796, 796], "q = (0, 1/2, 1/2)": [49, 49, 58, 58, 80, 80, 86, 86, 92, 92, 115, 115, 152, 152, 170, 170, 176, 176, 207, 207, 248, 248, 262, 262, 273, 273, 352, 352, 400, 400, 593, 593, 765, 765, 798, 798]}, "dispersion_cm-1": {"(ζ, 0, 0)": {"ζ = 0": [0, 0, 0, 43, 44, 58, 59, 64, 80, 87, 87, 116, 120, 144, 147, 160, 191, 206, 213, 229, 232, 250, 263, 277, 297, 304, 311, 335, 353, 489, 524, 574, 755, 788, 810, 845], "ζ = 1/4*": [13, 22, 33, 45, 49, 55, 56, 67, 75, 77, 90, 113, 121, 146, 148, 160, 189, 206, 211, 221, 237, 251, 264, 277, 292, 306, 314, 332, 353, 489, 520, 574, 754, 785, 821, 846], "ζ = 1/2": [22, 36, 46, 47, 48, 48, 65, 68, 70, 74, 84, 112, 122, 147, 149, 159, 188, 207, 210, 216, 236, 255, 264, 277, 288, 306, 318, 328, 353, 489, 516, 574, 754, 782, 833, 845]}, "(0, ζ, 0)": {"ζ = 0": [0, 0, 0, 43, 44, 59, 59, 64, 77, 80, 87, 112, 120, 147, 160, 171, 191, 207, 213, 229, 231, 236, 260, 277, 297, 304, 311, 335, 489, 506, 539, 574, 753, 788, 792, 810], "ζ = 1/4*": [30, 41, 48, 60, 64, 66, 67, 75, 80, 94, 123, 130, 130, 150, 160, 171, 178, 178, 212, 235, 241, 243, 258, 265, 266, 293, 335, 346, 426, 454, 586, 589, 756, 781, 792, 802], "ζ = 1/2": [44, 44, 59, 59, 80, 80, 85, 85, 95, 95, 117, 117, 160, 160, 166, 166, 175, 175, 212, 212, 238, 238, 266, 266, 273, 273, 353, 353, 400, 400, 595, 595, 765, 765, 794, 794]}, "(0, 0, ζ)": {"ζ = 0": [0, 0, 0, 43, 44, 58, 59, 71, 80, 80, 87, 113, 120, 144, 147, 160, 191, 206, 213, 229, 231, 254, 263, 277, 304, 306, 311, 338, 353, 489, 539, 574, 753, 788, 810, 816], "ζ = 1/4*": [5, 6, 27, 42, 43, 52, 59, 73, 78, 79, 86, 115, 122, 146, 146, 160, 189, 207, 212, 220, 239, 256, 264, 276, 298, 306, 314, 340, 354, 489, 538, 574, 754, 788, 806, 822], "ζ = 1/2": [9, 13, 39, 41, 43, 46, 60, 70, 77, 81, 83, 118, 124, 144, 147, 158, 188, 207, 212, 215, 246, 255, 265, 275, 294, 306, 315, 341, 354, 489, 538, 574, 754, 787, 806, 825]}}, "density_of_states": {"bin_width_cm-1": 50, "percent_of_modes": [8, 20, 9, 12, 11, 11, 5, 3, 3, 1, 1, 4, 0, 0, 0, 8, 3, 0]}, "mean_frequency_cm-1": 269, "mean_frequency_by_element_cm-1": {"Cs": 64, "U": 146, "O": 400, "F": 203}, "debye_temperature_of_the_mean_frequency_K": 516, "widest_gap_cm-1": 154, "branch_groups": [{"branches": 32, "range_cm-1": [0, 599], "kinetic_energy_percent": {"O": 45, "Cs": 19, "F": 19, "U": 18}}, {"branches": 4, "range_cm-1": [753, 888], "kinetic_energy_percent": {"O": 93}}], "zero_point_energy_meV_per_atom": 50.0, "vibrational_free_energy_meV_per_atom": {"50 K": 49, "100 K": 45, "200 K": 27, "298 K": 0, "600 K": -121, "1000 K": -339}, "vibrational_entropy_J_per_K_mol_atoms": {"50 K": 4.7, "100 K": 11.5, "200 K": 22.3, "298 K": 30.2, "600 K": 45.9, "1000 K": 58.2}, "isochoric_heat_capacity_J_per_K_mol_atoms": {"50 K": 7.0, "100 K": 12.7, "200 K": 18.3, "298 K": 20.9, "600 K": 23.6, "1000 K": 24.4}, "isochoric_specific_heat_at_298_K_J_per_g_K": 0.286, "mean_on_site_force_constant_N_per_m": {"Cs": 37, "U": 662, "O": 204, "F": 54}, "rms_displacement_along_one_axis_at_298_K_Å": null, "rms_displacement_along_one_axis_at_0_K_Å": null, "rms_displacement_by_axis_at_298_K_Å": null}, "ground_state": {"method": "r²SCAN", "program": "dft", "energy_above_hull_meV_per_atom": 26, "magnetic_order": "none"}, "notes_on_the_results": {"notes": ["The zone's boundary is listed only where a wave doubles the cell. The softest mode there has 52% of its kinetic energy on U, 34% on Cs and 10% on O, and moves the atoms mostly along b.", "A mode at Γ or on the zone's boundary is too soft, beside the calculation's noise, to be sure of its frequency or that it's real, so the displacements are unsettled and may be far off, and the sums at 50 to 200 K are less sure than the rest."]}, "run_times": {"this_property": ["r²SCAN single point, 25 runs (12 atoms, 96 k-points): 24 to 50 s each on 4 vCPUs (Intel Xeon), summing to 17 min.", "r²SCAN single point, 72 runs (24 atoms, 48 k-points): 14 to 38 s each on 16 vCPUs (Intel Xeon), summing to 30 min.", "r²SCAN DFPT permittivity and Born charges with their ground state (12 atoms, 72 k-points, 288-point k-mesh for the field's response in a reduced basis, 432-point k-mesh for the sum of the electric susceptibility): 4.4 min on 16 vCPUs (Intel Xeon).", "phonopy, phonon spectrum and thermal properties from given force constants (12 atoms): 4 s on 4 vCPUs (AMD EPYC).", "phonopy, phonon density of states from given force constants (12 atoms): 3 s on 4 vCPUs (AMD EPYC).", "phonopy, phonon dispersion from given force constants (12 atoms): 2 s on 4 vCPUs (AMD EPYC).", "Together these used 10 vCPU-hours."]}}